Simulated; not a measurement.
{"formula": "NiSbTe", "space_group": "Pmn2_1", "property": "surface energy and work function", "of": {"face": "(0 1 1)", "terminations": ["Te, with Sb at 0.69 Å beneath it as cut", "Sb, with 2 Ni at 0.55 Å beneath it as cut"]}, "method": {"name": "r²SCAN on a slab", "program": "dft", "known_error": "In our r²SCAN tests, work functions were 0.2 eV too low on average and up to 0.7 (37 faces of 16 crystals), and five elements' mean surface energies within 21% of measurement; compounds' are untested."}, "notes": ["The slab has no spin, so any moment that Ni would take up at the face is left out.", "The surface stress is rough: in our test on one face of a metal, it went from 0.8 to 1.9 N/m with the mesh and the thickness.", "The cut breaks 6.1 Ni–Te (2.62 Å), 3.1 Ni–Sb (2.58 Å) and 3.1 Sb–Te (2.92 Å) bonds per nm², for the two new faces together.", "The slab's two sides differ, so its energy and stress are their means, and any pair of numbers is in the order of the terminations.", "The slab is bare and stoichiometric. A learned potential (PET-OMat) chose its cut and starting positions, from which r²SCAN relaxed it, with its middle held. A reconstruction may have been missed, and no other thickness was tried.", "The values leave out spin–orbit coupling."], "structure": {"cell": {"a": 3.943, "b": 5.297, "c": 6.327}, "sites": [["Ni", "2a", 0, 0.2482, 0], ["Sb", "2a", 0, 0.0239, 0.3614], ["Te", "2a", 0, 0.4684, 0.6355]], "relaxed_in": "r²SCAN", "starting_structure": "a calculated one from the Alexandria database", "slab": {"atoms": 24, "thickness_A": 16.2, "surface_cell": {"a": 3.94, "b": 8.25, "gamma": 90.0}}}, "values": {"mean_surface_energy_J_per_m2": 0.56, "work_function_eV": [4.76, 4.61], "mean_tensile_surface_stress_averaged_over_directions_N_per_m": 1.5, "outer_atoms_move_out_from_slab_middle_A": [{"Te": -0.14}, {"Sb": -0.1}]}, "ground_state": {"method": "r²SCAN", "program": "dft", "energy_above_hull_meV_per_atom": 23, "magnetic_order": "none"}, "notes_on_the_results": {"notes": ["Another cut of this face gives 0.54 J/m², as the mean of its two sides."]}, "run_times": {"this_property": ["The learned potential PET-OMat, first guess at the structure, which DFT may not use (6 atoms): 8 s on 4 vCPUs (AMD EPYC).", "The learned potential PET-OMat, screening and relaxations of candidate slabs, 3 runs (at most 112 atoms): from 27 s (1 face) to 3.5 min (14 faces) on 16 vCPUs (AMD EPYC), summing to 4.8 min.", "r²SCAN relaxation in a fixed cell, 4 runs (cell with vacuum, 5 steps): from 43 s (12 atoms, 70 k-points) to 2.1 min (48 atoms, 25 k-points) on 16 vCPUs (Intel Xeon), summing to 6.4 min.", "r²SCAN single point, 8 runs: from 22 s (6 atoms, 1,638 k-points) to 3.0 min (48 atoms, 49 k-points, cell with vacuum) on 16 vCPUs, summing to 7.8 min.", "Together these used 5.1 vCPU-hours.", "These runs were for 4 cuts of its faces together."]}}